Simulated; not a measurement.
{"formula": "CuCd2V2O8", "space_group": "P-1", "property": "magnetic ground state among collinear orders", "method": {"name": "r²SCAN", "program": "dft", "known_error": "On insulators without a U in our tests, it told rightly whether a magnet has a net moment or is an antiferromagnet in 124 of 135, missed measured ordered moments by 0.4 μB on average, and gave an order to 9 of 22 that really have none. Its competing phases and elements may have used any of our builds. Put on one zero, their energies agreed within 0.13 meV per atom in nine of ten, but about one magnetic run in fifty ended in another state."}, "notes": ["The moments are spins alone, and a site's is that within a sphere whose radius is about 0.4 of its atom's shortest bond.", "A label such as O2 counts that element's sites, in the structure's order."], "caution": "Some of these results are doubtful; see the notes after them.", "structure": {"cell": {"a": 5.331, "b": 5.352, "c": 6.692, "alpha": 70.63, "beta": 78.86, "gamma": 71.22}, "sites": [["Cu", "1a", 0, 0, 0], ["Cd", "2i", 0.235, 0.5244, 0.6661], ["V", "2i", 0.3857, 0.1459, 0.2225], ["O", "2i", 0.1929, 0.3656, 0.3598], ["O", "2i", 0.2237, 0.2153, 0.9993], ["O", "2i", 0.2984, 0.8008, 0.8407], ["O", "2i", 0.3924, 0.8178, 0.3733]], "relaxed_in": "r²SCAN", "starting_structure": "a calculated one from the Open Quantum Materials Database"}, "values": {"magnetic_order": "antiferromagnetic", "kind_of_order_is_decided_in_this_method": true, "net_moment_μB_per_formula_unit": 0.0, "site_moments_μB": {"Cu": [0.64, -0.64], "O2": [0.06, -0.06], "O3": [0.06, -0.06]}, "list_of_orders": [{"order": "the ground state's order (spins opposed in all of the Cu–Cu pairs at 5.33 Å, all at 5.35 Å and all at 6.69 Å)", "energy_meV_per_magnetic_atom": -11.0}, {"order": "spins opposed in all of the Cu–Cu pairs at 5.33 Å, none at 5.35 Å and all at 6.69 Å", "energy_meV_per_magnetic_atom": -10.9}, {"order": "spins opposed in all of the Cu–Cu pairs at 5.33 Å, all at 5.35 Å and none at 6.69 Å", "energy_meV_per_magnetic_atom": -10.9}, {"order": "spins opposed in all of the Cu–Cu pairs at 5.33 Å, none at 5.35 Å and none at 6.69 Å", "energy_meV_per_magnetic_atom": -10.8}, {"order": "parallel spins", "energy_meV_per_magnetic_atom": 0}]}, "ground_state": {"method": "r²SCAN", "program": "dft", "energy_above_hull_meV_per_atom": 18}, "notes_on_the_results": {"notes": ["By their coarse meshes of k-points, the list's energies can be several meV off.", "Spins are opposed in all of the Cu–Cu pairs at 5.33 Å and in all at 5.35 Å. The spins form alternating (111) layers, 4.1 Å apart.", "This is the lowest state found from nine collinear starts. The list's distances and energies, per Cu, are from rougher runs with fewer k-points, on the structure relaxed from parallel spins. With the full k-points, and relaxed only where that promised a gain, this state lies 11.0 meV per Cu below parallel spins. Relaxing this order promised next to no gain, so its structure is the one to which the parallel start relaxed. The list leaves out further states, from −0.3 up.", "Without a U, the gap in r²SCAN of a compound with moments on an open d shell can be several times too narrow."]}}